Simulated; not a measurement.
{"formula": "Mg2Pd8As", "space_group": "P4/mmm", "property": "Bader charges", "method": {"name": "r²SCAN, with Bader's analysis of the density", "program": "our DFT code", "known_error": "In our tests on over 100 crystals, our DFT code's and VASP's mean charges of an element differed by 0.01 e in the median, and by about 0.3 e at most, in perchlorates, where our DFT code's match a calculation with all the electrons."}, "notes": ["Sites are numbered by element in the order of the structure's list, and are given only where an element's atoms differ by 0.05 e or more.", "A Bader charge is not an oxidation state: in a salt it's usually smaller, and in an alloy it also counts how the atoms share the space.", "Our own script averages the atoms' charges, and gives any maximum of the density on a bond between two like atoms of a non-metal or metalloid to those atoms.", "Electrons between the atoms, as in an electride, count as an atom's unless the density has a maximum there."], "values": {"mean_charges_e": {"Mg": 1.62, "Pd": -0.43, "As": 0.22}, "charges_of_unlike_sites_e": {"Pd1": -0.56, "Pd2": -0.56, "Pd3": -0.31}, "mean_basin_volumes_Å3": {"Mg": 5.4, "Pd": 18.3, "As": 13.9}}, "structure": {"cell": {"a": 3.963, "c": 10.902}, "sites": [["Mg", "2g", 0, 0, 0.3193], ["Pd", "2e", 0, 0.5, 0.5], ["Pd", "2h", 0.5, 0.5, 0.3205], ["Pd", "4i", 0, 0.5, 0.1373], ["As", "1c", 0.5, 0.5, 0]], "relaxed_in": "r²SCAN", "starting_structure": "a calculated one, made by putting other elements into a structure from the Materials Project or the Crystallography Open Database and relaxing it with the learned potential PET-OMat"}, "ground_state": {"method": "r²SCAN", "program": "our DFT code", "energy_above_hull_meV_per_atom": 8, "magnetic_order": "none"}, "run_times": {"this_property": ["Our DFT code, r²SCAN single point with Bader charges (11 atoms, 486 k-points): 38 s on 4 vCPUs (AMD EPYC)."]}}